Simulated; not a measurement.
{"formula": "CuRu2O6", "space_group": "P4_2/mnm", "property": "surface energy and work function", "of": {"face": "(1 0 1)", "termination": "O, with RuO at 0.20 Å beneath it as cut"}, "method": {"name": "r²SCAN on a slab", "program": "dft", "known_error": "In our r²SCAN tests on four faces of Fe and Ni, work functions were 0.25 to 1.0 eV too low, and Fe's mean surface energy matched measurement; other magnets' are untested."}, "notes": ["The surface stress is rough: in our test on one face of a metal, it went from 0.8 to 1.9 N/m with the mesh and the thickness.", "The moments are sizes, for each element's outermost atoms, however deep those lie. Each is within a sphere whose radius is about 0.4 of its atom's shortest bond, so a change in that bond at the face changes the value by that alone.", "The cut breaks 17.4 Ru–O (1.93 to 1.94 Å) bonds per nm², for the two new faces together.", "The slab is bare and stoichiometric. A learned potential (PET-OMat) chose its cut and starting positions, from which r²SCAN relaxed it. A reconstruction may have been missed, and no other thickness was tried.", "The remaining notes are on the crystal's structure and ground state.", "Without a U, r²SCAN can turn an insulating oxide or halide with moments into a metal.", "r²SCAN can give a metal moments that are too large, or that the real one lacks, and can choose the wrong order."], "caution": "Some of these results are doubtful; see the notes after them.", "structure": {"cell": {"a": 4.546, "c": 9.036}, "sites": [["Cu", "2a", 0, 0, 0], ["Ru", "4e", 0, 0, 0.3313], ["O", "4f", 0.3133, 0.3133, 0], ["O", "8j", 0.3011, 0.3011, 0.3286]], "relaxed_in": "r²SCAN", "starting_structure": "a guess, made by putting other elements into another crystal's structure, and relaxing or resizing it with learned potentials", "slab": {"atoms": 108, "thickness_A": 12.2, "surface_cell": {"a": 9.09, "b": 10.12, "gamma": 90.0}}}, "values": {"surface_energy_J_per_m2": 0.98, "work_function_eV": 6.4, "tensile_surface_stress_averaged_over_directions_N_per_m": -1.4, "outer_atoms_move_out_from_slab_middle_A": {"O": 1.16}, "moment_within_spheres_of_topmost_atoms_μB": {"Ru": 0.53, "Cu": 0.29}, "their_moment_within_spheres_in_the_crystal_μB": {"Ru": 1.11, "Cu": 0.7}}, "ground_state": {"method": "r²SCAN", "program": "dft", "energy_above_hull_meV_per_atom": 0, "magnetic_order": "ferrimagnetic"}, "notes_on_the_results": {"notes": ["Those differ slightly, which adds to the error of any difference between the runs, and can by itself fail a check.", "Relaxing moves O atoms by up to 2.0 Å, so the values are of a face that has rearranged, and may no longer end as it was cut.", "The slab was started in the crystal's magnetic order, and no other was tried, but the spins of some Cu atoms near a face turned over.", "The remaining notes are on the crystal's structure and ground state.", "In its magnetic order, a distortion shifts atoms by up to 0.01 Å, which is averaged out in the structure that is given.", "The ground state leaves out spin–orbit coupling, which is strong on Ru, and can change or remove the moments, and with them the order and any gap."]}, "run_times": {"this_property": ["The learned potential PET-OMat, first guess at the structure, which DFT may not use (36 atoms): 12 s on 4 vCPUs (AMD EPYC).", "The learned potential PET-OMat, screening and relaxations of candidate slabs, 5 runs: from 17 s (at most 96 atoms) to 7.7 min (at most 144 atoms, 6 faces) on 16 vCPUs (AMD EPYC), summing to 18 min.", "r²SCAN relaxation in a fixed cell, 5 runs (spin-polarised, cell with vacuum): from 7.5 min (108 atoms, 16 k-points, 7 steps) to 12 min (108 atoms, 16 k-points, 9 steps) on 16 vCPUs (AMD EPYC), summing to 45 min.", "r²SCAN single point, 7 runs (spin-polarised): from 4.4 min (36 atoms, 648 k-points) to 9.3 min (108 atoms, 36 k-points, cell with vacuum) on 16 vCPUs (AMD EPYC), summing to 51 min.", "r²SCAN relaxation in a fixed cell, with its SCF unconverged, 2 runs (108 atoms, 16 k-points, spin-polarised, cell with vacuum): 2.4 to 3.6 h each on 16 vCPUs (AMD EPYC).", "r²SCAN relaxation in a fixed cell, 2 runs (108 atoms, 16 k-points, spin-polarised, cell with vacuum, 19 steps): 16 h each on 32 vCPUs (Intel Xeon).", "Together these used 1156 vCPU-hours.", "These runs were for 4 cuts of its faces together."]}}